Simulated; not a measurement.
{"formula": "La2Hf2O7", "space_group": "Cmc2_1", "property": "Seebeck coefficient against doping and temperature", "of": {"carriers": "holes"}, "method": {"name": "Boltzmann equation at a constant relaxation time, on r²SCAN's bands with spin–orbit coupling", "program": "The DFT code and BoltzTraP2 26.3.1", "known_error": "In our only tests with gaps over 1 eV in r²SCAN, on three oxides and TiCoSb, whose gaps reach 2.2 eV, it fell short of all 14 measured coefficients, typically by a third. Our checks add no k-points between the lines that a note describes, so a value can occasionally be off by several times what they show, above all where many bands cross near an edge, as in a supercell."}, "notes": ["Each mass is that of one parabolic band with as many holes and the same conductivity or Seebeck coefficient.", "The values without an axis are for grains of all orientations side by side.", "While one sign of carrier conducts, the coefficient depends on how the relaxation time changes with energy, and not on its length. The second set of values has scattering in proportion to the density of states, which in doped crystals missed measurements by more, nearly always falling short, and sometimes had the wrong sign.", "Doping only moves the Fermi level in the static crystal's bands, which is crude at 10²¹ per cm³. Phonon drag and polarons are left out, and whether the crystal can be so doped or so heated isn't calculated.", "The remaining notes are on the crystal's structure and ground state.", "The gap in r²SCAN is typically 20 to 30% too narrow, by our tests."], "caution": "Some of these results are doubtful; see the notes after them.", "values": {"net_doping_per_cm3": [1e+18, 1e+19, 1e+20, 1e+21], "seebeck_coefficient_microvolt_per_K": {"300 K": [712, 514, 318, 144], "600 K": [799, 601, 403, 210], "900 K": [843, 644, 446, 250]}, "seebeck_coefficient_with_scattering_by_density_of_states_microvolt_per_K": {"300 K": [655, 457, 262, 90], "600 K": [750, 552, 354, 166], "900 K": [806, 608, 410, 217]}, "seebeck_coefficient_by_axis_microvolt_per_K": {"a": {"300 K": [744, 546, 351, 176], "600 K": [851, 652, 455, 262], "900 K": [895, 697, 499, 302]}, "b": {"300 K": [641, 443, 244, 52], "600 K": [725, 526, 329, 138], "900 K": [null, null, null, null]}, "c": {"300 K": [733, 535, 338, 154], "600 K": [794, 595, 397, 198], "900 K": [822, 624, 425, 225]}}, "conductivity_over_relaxation_time_1e18_per_ohm_m_s": {"300 K": [0.0049, 0.048, 0.47, 4.0], "600 K": [0.0034, 0.034, 0.33, 3.1], "900 K": [0.0026, 0.026, 0.26, 2.4]}, "conductivity_over_relaxation_time_by_axis_1e18_per_ohm_m_s": {"a": {"300 K": [0.0027, 0.027, 0.27, 2.6], "600 K": [0.0027, 0.027, 0.27, 2.6], "900 K": [0.0026, 0.026, 0.26, 2.6]}, "b": {"300 K": [0.0038, 0.037, 0.35, 1.8], "600 K": [0.0014, 0.014, 0.14, 1.0], "900 K": [null, null, null, null]}, "c": {"300 K": [0.0081, 0.081, 0.81, 7.7], "600 K": [0.006, 0.06, 0.6, 5.6], "900 K": [0.0043, 0.043, 0.43, 4.0]}}, "fermi_level_below_the_valence_band_top_eV": {"300 K": [-0.15, -0.09, -0.03, 0.04], "600 K": [-0.37, -0.25, -0.13, 0.0], "900 K": [-0.61, -0.43, -0.25, -0.06]}, "conductivity_mass_in_electron_masses": {"300 K": [5.8, 5.8, 5.9, 7.0], "600 K": [8.4, 8.4, 8.5, 9.2], "900 K": [11, 11, 11, 12]}, "seebeck_mass_in_electron_masses": {"300 K": [5.4, 5.4, 5.4, 5.7], "600 K": [5.3, 5.3, 5.3, 5.2], "900 K": [5.0, 5.0, 5.0, 4.9]}, "highest_power_factor_over_relaxation_time_1e10_W_per_m_K2_s": {"300 K": 8.4, "600 K": 14, "900 K": 15}, "doping_at_that_power_factor_per_cm3": {"300 K": 1e+21, "600 K": 1e+21, "900 K": 1e+21}, "seebeck_coefficient_at_that_power_factor_microvolt_per_K": {"300 K": 144, "600 K": 210, "900 K": 250}, "gap_of_these_bands_eV": 4.49}, "structure": {"cell": {"a": 4.076, "b": 27.328, "c": 5.754}, "sites": [["La", "4a", 0, 0.0572, 0], ["La", "4a", 0, 0.215, 0.4316], ["Hf", "4a", 0, 0.3418, 0.4513], ["Hf", "4a", 0, 0.446, 0.9676], ["O", "4a", 0, 0.0426, 0.4453], ["O", "4a", 0, 0.1495, 0.9508], ["O", "4a", 0, 0.2842, 0.6791], ["O", "4a", 0, 0.2911, 0.1886], ["O", "4a", 0, 0.39, 0.7403], ["O", "4a", 0, 0.4104, 0.2729], ["O", "4a", 0, 0.4866, 0.6432]], "relaxed_in": "r²SCAN", "starting_structure": "a guess, made by putting other elements into another crystal's structure, and relaxing or resizing it with learned potentials"}, "ground_state": {"method": "r²SCAN", "program": "dft", "energy_above_hull_meV_per_atom": 64, "magnetic_order": "none"}, "notes_on_the_results": {"notes": ["The holes are so heavy that they may hop rather than move in bands, which the calculation assumes.", "The bands have a gap of 4.49 eV, against a gap of 4.52 eV without spin–orbit coupling. r²SCAN puts empty f bands too low and filled ones too high, so these results would be unreliable if the narrow f bands of La lay near a band edge, which this calculation doesn't tell.", "The sums count the calculated bands' states within 1.2 eV of the band edges, with BoltzTraP2's limit on the Fermi function's argument (fd._FD_XMAX) set to 60. For the second set, our script finds the mean squared velocity at each energy in bins of 0.005 meV, on up to eight randomly shifted k-meshes.", "BoltzTraP2 interpolated the bands from 245 k-points that symmetry leaves distinct, and misses further points near the edges by about 1 meV. The crystal's lattice planes lie up to 13.7 Å apart, so each k-point near a band edge was put on a line of 12 across the zone, at right angles to those planes. As a check, the sums were repeated with lines of half as many, and with a Fourier series that is smoother from one line to the next, each time with other random shifts. That changes the given tables of Seebeck coefficients and conductivities by 5% or less, with a coefficient's size taken as at least 86 μV/K and at most 500. Any that it changes by over 5%, or doesn't give, is null, as is an axis's coefficient wherever its conductivity is. So is any mass or power factor that rests on one, or itself changes by over 10%, or whose best doping isn't settled.", "The highest power factor is sought among the dopings of 10¹⁷ to 10²¹ per cm³ that give the coefficient the carriers' own sign, and leave the Fermi level within 0.5 eV of the gap. At 300, 600 and 900 K it is still rising at one of those limits.", "The remaining notes are on the crystal's structure and ground state.", "The crystal lies 64 meV per atom above another structure of this formula, one from the Materials Project in space group Fd-3m."]}, "run_times": {"this_property": ["r²SCAN+SOC single point with band energies, 2 runs (22 atoms, 40 k-points): 97 s (bands at 40 k-points) and 2.5 min (bands at 84 k-points) on 16 vCPUs (Intel Xeon).", "r²SCAN+SOC single point with band energies, 2 runs (22 atoms, 40 k-points): 4.8 min (bands at 77 k-points) and 5.9 min (bands at 78 k-points) on 16 vCPUs (Intel Xeon).", "BoltzTraP2, band interpolation and Boltzmann transport, 3 runs (22 atoms, 76 bands): from 45 s (130 irreducible k-points) to 56 s (245 irreducible k-points) on 4 vCPUs (AMD EPYC), summing to 2.5 min.", "Together these used 4.1 vCPU-hours."]}}